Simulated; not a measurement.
{"formula": "Rb2Ce2S5", "space_group": "Cmce", "property": "band gap under pressure", "method": {"name": "r²SCAN+rVV10, from cells of slightly less and more volume with the shape and atoms relaxed, at 0 K", "program": "dft", "known_error": "In our tests of r²SCAN on nine mostly stiff crystals without moments, the gap's dE/d ln V was on average 1.0 eV from the measured one and its dE/dP 7 meV per GPa, though a soft crystal's error per GPa can be many times that."}, "notes": ["The remaining notes are on the crystal's structure and ground state.", "r²SCAN leaves the 4f electron of trivalent Ce at the Fermi level, which can make an insulator a metal. A partly filled 4f shell has several states in r²SCAN, and a calculation can end in one that is up to 0.1 eV per atom above the lowest."], "caution": "Some of these results are doubtful; see the notes after them.", "values": {"gap_slope_with_pressure_meV_per_GPa": 0.5, "gap_slope_with_log_volume_eV": -0.02, "least_direct_gap_slope_with_log_volume_eV": -0.04, "hydrostatic_bulk_modulus_GPa": 44.9}, "structure": {"cell": {"a": 15.874, "b": 7.718, "c": 7.724}, "sites": [["Rb", "8d", 0.2073, 0, 0], ["Ce", "8f", 0, 0.1657, 0.3347], ["S", "4a", 0, 0, 0], ["S", "16g", 0.1086, 0.1444, 0.6442]], "relaxed_in": "r²SCAN+rVV10", "starting_structure": "a calculated one from the Alexandria database"}, "ground_state": {"method": "r²SCAN+rVV10", "program": "dft", "energy_above_hull_meV_per_atom": 34, "band_gap_eV": 0.71, "magnetic_order": "none"}, "notes_on_the_results": {"notes": ["With 2% less and more volume (steps of 0.02 in ln V), and the shape and atoms relaxed, the pressure changes by +0.94 and −0.85 GPa, which is a bulk modulus of 44.9 GPa. Each 1% of volume changes a by 0.46%, b by 0.27% and c by 0.27%.", "The r²SCAN+rVV10 gap changes by 0 meV when squeezed and by −1 meV when stretched, so dE/d ln V is −0.02 eV and dE/dP is 0.5 meV per GPa.", "The least direct gap changes by +1 meV when squeezed and by −1 meV when stretched, so its dE/d ln V is −0.04 eV and its dE/dP is 1.0 meV per GPa.", "A slope of under 1 eV in the volume is within the method's error, so even its sign is unsure.", "The remaining notes are on the crystal's structure and ground state.", "At its size, the gap in r²SCAN+rVV10 is typically 20 to 40% too narrow, by our tests, and can be under half the real one.", "Its Ce comes out tetravalent, with no moment, which is doubtful in a compound without N, O, F or Cl: in our tests Ce was trivalent in all 30 such compounds that had a gap and a measured structure, though most of their formulas ask for that. So the real crystal, if it exists, may have moments on Ce, and then a narrower gap or none, whatever the method's usual error."]}, "run_times": {"this_property": ["r²SCAN+rVV10 relaxation in a fixed cell, 6 runs (18 atoms, 90 k-points): from 9 s (1 step) to 56 s (4 steps) on 16 vCPUs, summing to 2.3 min.", "r²SCAN+rVV10 single point with band energies, 3 runs (18 atoms, 48 k-points): from 5 s (bands at 25 k-points) to 18 s (bands at 31 k-points) on 16 vCPUs, summing to 40 s.", "Together these used 47 vCPU-minutes."]}}